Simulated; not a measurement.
{"formula": "Mn2Al13", "space_group": "P-1", "property": "relaxed structure and formation energy", "method": {"name": "r²SCAN", "program": "dft", "known_error": "On magnetic metals in our tests, it missed measured formation enthalpies by 0.08 eV per atom and volumes by 2% on average. Its competing phases and elements may have used one too. Put on one zero, their energies agreed within 0.13 meV per atom in nine of ten, but about one magnetic run in fifty ended in another state."}, "notes": ["A learned potential took the relaxation's first steps, and DFT finished it. No distortion of lower symmetry was looked for, except any that an order of spins or orbitals brings, so the crystal may be unstable against one.", "The hull is built from a list of measured and predicted phases of these elements, in the same method. Most of those were relaxed by a learned potential and then loosely by DFT, which in a few left the potential's cell as it was.", "In our tests the cohesive energies of 22 transition metals missed by 0.4 eV per atom on average, and a compound carries its elements' errors in proportion.", "The states at the Fermi level are averaged over about 0.1 eV.", "A label such as Al1 counts that element's sites, in the structure's order.", "The formation energy is relative to antiferromagnetic δ-Mn (lower in r²SCAN than its usual form) and fcc Al.", "Our list of phases has no other structure of this formula, so none was compared.", "r²SCAN can give a metal moments that are too large, or that the real one lacks, and can choose the wrong order."], "values": {"formation_energy_eV_per_atom": -0.062, "energy_above_hull_meV_per_atom": 62, "cohesive_energy_eV_per_atom": 3.61, "band_gap_eV": 0.0, "states_at_fermi_level_per_eV_per_atom": 0.37, "unenhanced_sommerfeld_coefficient_mJ_per_K2_per_mol_of_atoms": 0.87, "density_g_per_cm3": 3.27, "volume_Å3_per_atom": 15.58, "magnetic_order": "antiferromagnetic", "kind_of_order_is_decided_in_this_method": true, "net_moment_μB_per_formula_unit": 0.0, "dimensions_of_bonding": 3, "is_polar": false, "nearest_neighbours_Å": {"Mn–Al": 2.44, "Al–Al": 2.53}, "neighbours": {"Mn": "10 Al at 2.44 to 2.69 Å and 1 Mn at 2.98 Å", "Al1": "2 Mn at 2.48 Å and 8 Al at 2.59 to 2.90 Å", "Al2": "1 Mn at 2.57 Å and 11 Al at 2.72 to 3.22 Å", "Al3": "2 Mn at 2.52 and 2.69 Å and 11 Al at 2.78 to 3.14 Å", "Al4": "11 Al at 2.70 to 3.11 Å", "Al5": "9 Al at 2.53 to 3.14 Å and 3 Mn (1 at 2.55, 1 at 2.64 and 1 at 2.67 Å)", "Al6": "1 Mn at 2.44 Å and 10 Al at 2.56 to 3.10 Å", "Al7": "2 Mn at 2.68 and 2.69 Å and 10 Al at 2.70 to 3.15 Å"}, "lowest_mixture_of_other_formulas": [{"formula": "Mn3Al10", "space_group": "P6_3/mmc", "share_of_atoms": 0.578, "formation_energy_eV_per_atom": -0.214, "structure_is_from": "the Materials Project"}, {"formula": "Al", "share_of_atoms": 0.422}], "energy_above_that_mixture_meV_per_atom": 62}, "structure": {"cell": {"a": 4.904, "b": 6.895, "c": 7.454, "alpha": 73.02, "beta": 88.75, "gamma": 76.1}, "sites": [["Mn", "2i", 0.1771, 0.3201, 0.9459], ["Al", "1a", 0, 0, 0], ["Al", "2i", 0.0292, 0.7169, 0.3533], ["Al", "2i", 0.1651, 0.3323, 0.2803], ["Al", "2i", 0.2807, 0.9121, 0.5468], ["Al", "2i", 0.3167, 0.6705, 0.9355], ["Al", "2i", 0.4018, 0.4756, 0.6631], ["Al", "2i", 0.4822, 0.9668, 0.1871]], "relaxed_in": "r²SCAN", "before_relaxation": {"source": "a calculated one from the Alexandria database", "space_group": "P-1", "cell": {"a": 4.929, "b": 6.939, "c": 7.306, "alpha": 74.61, "beta": 88.72, "gamma": 77.19}, "sites": [["Mn", "2i", 0.1856, 0.3076, 0.9429], ["Al", "1a", 0, 0, 0], ["Al", "2i", 0.0224, 0.7244, 0.3541], ["Al", "2i", 0.1538, 0.3447, 0.271], ["Al", "2i", 0.2801, 0.9074, 0.5475], ["Al", "2i", 0.3112, 0.662, 0.9509], ["Al", "2i", 0.3987, 0.4701, 0.6626], ["Al", "2i", 0.4788, 0.9745, 0.1854]]}}, "run_times": {"relaxation_and_ground_state": ["The learned potential PET-OMat, first guess at the structure, which DFT may not use (15 atoms): 8 s on 4 vCPUs (Intel Xeon).", "r²SCAN single point, 38 runs: from 7 s (15 atoms, 240 k-points, light settings) to 56 s (30 atoms, 210 k-points, spin-polarised) on 16 vCPUs (AMD EPYC), summing to 11 min.", "r²SCAN relaxation, 9 runs: from 15 s (15 atoms, 180 k-points, 7 steps) to 69 s (30 atoms, 210 k-points, spin-polarised, 7 steps) on 16 vCPUs (AMD EPYC), summing to 6.0 min.", "r²SCAN single point with band energies (30 atoms, 210 k-points, bands at 314 k-points, spin-polarised): 60 s on 16 vCPUs (AMD EPYC).", "Together these used 4.9 vCPU-hours."]}}